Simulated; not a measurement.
{"material": "amorphous Ti₀.₈Mg₀.₂O₁.₈ on GaN", "family": "amorphous insulators on GaN and silicon carbide", "design": {"channel": "GaN", "host": "Ti", "guest": "Mg", "share": 0.2, "nitrogen": 0}, "what": "one periodic stack of amorphous Ti₀.₈Mg₀.₂O₁.₈ and GaN(0001), with two interfaces", "formula": "Ga120Mg8Ti32H18N120O81", "method": "Quenched from the melt with the learned potential PET-MAD, and partly relaxed in r²SCAN with the channel's inner planes held. The barriers use this stack's line-up, HSE06 edges for the channel, and dielectric-dependent PBE0 edges for the vibrating glass. The channel is two mirrored halves, whose backs are capped with hydrogen and face each other across a gap.", "check_against_measurements": {"summary": "Barriers for holes were compared with 18 photoemission values from three groups, mostly of simple oxides on GaN. A change of insulator within one group's values was 0.63 eV off, against 1.03 eV for predicting no change, but among the metal oxides alone it was hardly better than predicting no change. Barriers for electrons failed the same check (1.6 eV off, no better than no change), and oxynitrides, the interface's own dipole and the other properties are unchecked.", "properties": {"barrier for holes": {"bar": "missed, with an error in a change of 0.63 eV, where 0.5 was allowed and predicting no change gives 1.03", "least_change_taken_as_resolved": "0.65 eV"}}, "failed": {"barrier for electrons": "an error in a change of 1.63 eV, against a bar of 0.50 and 1.60 for predicting no change"}}, "known_limit": "Against 12 measured cases on GaN and SiC, ten of this method's conduction edges were within about 0.8 eV, as often high as low. MgO's was about 3 eV too low, and that of an oxide of Al and Ti 1.5 eV too high. So a change in the barrier for electrons between insulators was no better than predicting none.", "caveats": ["By our own rule, a cell is partly crystallised if its cations' strongest Bragg peak is over half a perfect crystal's. Glassy ones have 0.15 to 0.4 of it, and some lie between.", "The hybrid's gaps of these glasses can miss those of real films by about 2 eV either way. Silica's is 9.9 eV against a measured 8.9 (Afanas'ev and Stesmans, 2000), and MgO's barriers on GaN are 2.3 eV for holes and 0.1 for electrons, against a measured 1.2 and 2.8 (Supardan and colleagues, 2019)."], "against_photoemission": "This very pair wasn't compared. In the check's TiO₂ on GaN, the insulator's conduction edge over the channel's valence edge is 0.53 eV above one group's measured value, and the barrier for holes is 0.34 eV above one group's measured value. This design may miss by another amount.", "quench_ps": 13.8, "partly_crystallised": false, "strongest_bragg_peak_of_the_cations": 0.268, "barriers_ev": {"electrons": 0.738, "holes": 1.058}, "r2scan_gap_at_one_k_point_ev": 2.323, "largest_force_left_ev_angstrom": 0.085, "structure_from_learned_potential": {"lattice_angstrom": [[9.567, 5.524, 0.0], [-9.567, 5.524, 0.0], [0.0, 0.0, 45.279]], "sites_fractional": [["Ga", 0.9994, 0.5014, 0.6183], ["Ga", 0.1677, 0.8322, 0.6163], ["Ga", 0.997, 0.9961, 0.6195], ["Ga", 0.1628, 0.3274, 0.6208], ["Ga", 0.3329, 0.6652, 0.6197], ["Ga", 0.3313, 0.1649, 0.6199], ["Ga", 0.4972, 0.4989, 0.6201], ["Ga", 0.6655, 0.8316, 0.6198], ["Ga", 0.4976, 0.9972, 0.6186], ["Ga", 0.6601, 0.3289, 0.6197], ["Ga", 0.831, 0.6633, 0.6193], ["Ga", 0.8328, 0.1657, 0.6204], ["N", 0.1681, 0.6642, 0.604], ["N", 0.334, 0.0016, 0.6043], ["N", 0.1631, 0.1624, 0.6056], ["N", 0.3282, 0.4956, 0.6065], ["N", 0.4997, 0.8309, 0.6051], ["N", 0.4958, 0.3334, 0.605], ["N", 0.6646, 0.6645, 0.6057], ["N", 0.8315, 0.9986, 0.6054], ["N", 0.6667, 0.1648, 0.6059], ["N", 0.8285, 0.496, 0.6054], ["N", 0.9976, 0.8306, 0.6054], ["N", 0.9991, 0.3324, 0.6064], ["Ga", 0.1674, 0.666, 0.5616], ["Ga", 0.3341, 0.0012, 0.5618], ["Ga", 0.1665, 0.1662, 0.5626], ["Ga", 0.3325, 0.4992, 0.5629], ["Ga", 0.5001, 0.8329, 0.5623], ["Ga", 0.4994, 0.3335, 0.5624], ["Ga", 0.6662, 0.6663, 0.5625], ["Ga", 0.8329, 0.9998, 0.5625], ["Ga", 0.6671, 0.1667, 0.5626], ["Ga", 0.8323, 0.4993, 0.5624], ["Ga", 0.9993, 0.8332, 0.5621], ["Ga", 0.0001, 0.3329, 0.5628], ["N", 0.0, 0.5, 0.5482], ["N", 0.1667, 0.8333, 0.5482], ["N", 0.0, 0.0, 0.5482], ["N", 0.1667, 0.3333, 0.5482], ["N", 0.3333, 0.6667, 0.5482], ["N", 0.3333, 0.1667, 0.5482], ["N", 0.5, 0.5, 0.5482], ["N", 0.6667, 0.8333, 0.5482], ["N", 0.5, 0.0, 0.5482], ["N", 0.6667, 0.3333, 0.5482], ["N", 0.8333, 0.6667, 0.5482], ["N", 0.8333, 0.1667, 0.5482], ["Ga", 0.0, 0.5, 0.5049], ["Ga", 0.1667, 0.8333, 0.5049], ["Ga", 0.0, 0.0, 0.5049], ["Ga", 0.1667, 0.3333, 0.5049], ["Ga", 0.3333, 0.6667, 0.5049], ["Ga", 0.3333, 0.1667, 0.5049], ["Ga", 0.5, 0.5, 0.5049], ["Ga", 0.6667, 0.8333, 0.5049], ["Ga", 0.5, 0.0, 0.5049], ["Ga", 0.6667, 0.3333, 0.5049], ["Ga", 0.8333, 0.6667, 0.5049], ["Ga", 0.8333, 0.1667, 0.5049], ["N", 0.1667, 0.6667, 0.4908], ["N", 0.3333, 1.0, 0.4908], ["N", 0.1667, 0.1667, 0.4908], ["N", 0.3333, 0.5, 0.4908], ["N", 0.5, 0.8333, 0.4908], ["N", 0.5, 0.3333, 0.4908], ["N", 0.6667, 0.6667, 0.4908], ["N", 0.8333, 1.0, 0.4908], ["N", 0.6667, 0.1667, 0.4908], ["N", 0.8333, 0.5, 0.4908], ["N", 0.0, 0.8333, 0.4908], ["N", 1.0, 0.3333, 0.4908], ["Ga", 0.1667, 0.6667, 0.4476], ["Ga", 0.3333, 1.0, 0.4476], ["Ga", 0.1667, 0.1667, 0.4476], ["Ga", 0.3333, 0.5, 0.4476], ["Ga", 0.5, 0.8333, 0.4476], ["Ga", 0.5, 0.3333, 0.4476], ["Ga", 0.6667, 0.6667, 0.4476], ["Ga", 0.8333, 1.0, 0.4476], ["Ga", 0.6667, 0.1667, 0.4476], ["Ga", 0.8333, 0.5, 0.4476], ["Ga", 0.0, 0.8333, 0.4476], ["Ga", 1.0, 0.3333, 0.4476], ["N", 0.0, 0.5, 0.4334], ["N", 0.1667, 0.8333, 0.4334], ["N", 0.0, 0.0, 0.4334], ["N", 0.1667, 0.3333, 0.4334], ["N", 0.3333, 0.6667, 0.4334], ["N", 0.3333, 0.1667, 0.4334], ["N", 0.5, 0.5, 0.4334], ["N", 0.6667, 0.8333, 0.4334], ["N", 0.5, 0.0, 0.4334], ["N", 0.6667, 0.3333, 0.4334], ["N", 0.8333, 0.6667, 0.4334], ["N", 0.8333, 0.1667, 0.4334], ["Ga", 0.0, 0.5, 0.3902], ["Ga", 0.1667, 0.8333, 0.3902], ["Ga", 0.0, 0.0, 0.3902], ["Ga", 0.1667, 0.3333, 0.3902], ["Ga", 0.3333, 0.6667, 0.3902], ["Ga", 0.3333, 0.1667, 0.3902], ["Ga", 0.5, 0.5, 0.3902], ["Ga", 0.6667, 0.8333, 0.3902], ["Ga", 0.5, 0.0, 0.3902], ["Ga", 0.6667, 0.3333, 0.3902], ["Ga", 0.8333, 0.6667, 0.3902], ["Ga", 0.8333, 0.1667, 0.3902], ["N", 0.1667, 0.6667, 0.3761], ["N", 0.3333, 1.0, 0.3761], ["N", 0.1667, 0.1667, 0.3761], ["N", 0.3333, 0.5, 0.3761], ["N", 0.5, 0.8333, 0.3761], ["N", 0.5, 0.3333, 0.3761], ["N", 0.6667, 0.6667, 0.3761], ["N", 0.8333, 1.0, 0.3761], ["N", 0.6667, 0.1667, 0.3761], ["N", 0.8333, 0.5, 0.3761], ["N", 0.0, 0.8333, 0.3761], ["N", 1.0, 0.3333, 0.3761], ["H", 0.3333, 1.0, 0.3536], ["H", 0.1667, 0.1667, 0.3536], ["H", 0.3333, 0.5, 0.3536], ["H", 0.5, 0.8333, 0.3536], ["H", 0.6667, 0.6667, 0.3536], ["H", 0.6667, 0.1667, 0.3536], ["H", 0.8333, 0.5, 0.3536], ["H", 0.0, 0.8333, 0.3536], ["H", 1.0, 0.3333, 0.3536], ["Ga", 0.001, 0.5039, 0.0018], ["Ga", 0.164, 0.8349, 0.0045], ["Ga", 0.0004, 0.9993, 0.999], ["Ga", 0.1626, 0.3357, 0.9984], ["Ga", 0.328, 0.6682, 0.9998], ["Ga", 0.332, 0.1666, 0.0001], ["Ga", 0.4904, 0.5027, 0.9969], ["Ga", 0.6635, 0.8303, 0.9963], ["Ga", 0.5019, 0.0018, 0.9992], ["Ga", 0.6672, 0.3326, 0.0017], ["Ga", 0.8223, 0.6638, 0.0009], ["Ga", 0.8326, 0.1661, 0.0012], ["N", 0.1658, 0.6682, 0.016], ["N", 0.3368, 0.0028, 0.0151], ["N", 0.1653, 0.1705, 0.0135], ["N", 0.3275, 0.5005, 0.0136], ["N", 0.4986, 0.8323, 0.0124], ["N", 0.4993, 0.3385, 0.0119], ["N", 0.6566, 0.6642, 0.0138], ["N", 0.8303, 0.9953, 0.0127], ["N", 0.6661, 0.1665, 0.0154], ["N", 0.8319, 0.5015, 0.015], ["N", 0.9912, 0.8296, 0.0148], ["N", 0.9988, 0.3356, 0.0144], ["Ga", 0.1671, 0.6664, 0.0583], ["Ga", 0.3353, 0.0013, 0.0577], ["Ga", 0.1663, 0.1675, 0.0568], ["Ga", 0.3327, 0.4998, 0.0567], ["Ga", 0.5004, 0.8332, 0.0563], ["Ga", 0.4999, 0.3349, 0.0564], ["Ga", 0.6645, 0.6664, 0.0568], ["Ga", 0.8325, 0.9982, 0.0564], ["Ga", 0.6666, 0.1663, 0.0578], ["Ga", 0.8335, 0.5005, 0.0577], ["Ga", 0.998, 0.8329, 0.0577], ["Ga", 0.0004, 0.3336, 0.0574], ["N", 0.0, 0.5, 0.0715], ["N", 0.1667, 0.8333, 0.0715], ["N", 0.0, 0.0, 0.0715], ["N", 0.1667, 0.3333, 0.0715], ["N", 0.3333, 0.6667, 0.0715], ["N", 0.3333, 0.1667, 0.0715], ["N", 0.5, 0.5, 0.0715], ["N", 0.6667, 0.8333, 0.0715], ["N", 0.5, 0.0, 0.0715], ["N", 0.6667, 0.3333, 0.0715], ["N", 0.8333, 0.6667, 0.0715], ["N", 0.8333, 0.1667, 0.0715], ["Ga", 0.0, 0.5, 0.1147], ["Ga", 0.1667, 0.8333, 0.1147], ["Ga", 0.0, 0.0, 0.1147], ["Ga", 0.1667, 0.3333, 0.1147], ["Ga", 0.3333, 0.6667, 0.1147], ["Ga", 0.3333, 0.1667, 0.1147], ["Ga", 0.5, 0.5, 0.1147], ["Ga", 0.6667, 0.8333, 0.1147], ["Ga", 0.5, 0.0, 0.1147], ["Ga", 0.6667, 0.3333, 0.1147], ["Ga", 0.8333, 0.6667, 0.1147], ["Ga", 0.8333, 0.1667, 0.1147], ["N", 0.1667, 0.6667, 0.1289], ["N", 0.3333, 1.0, 0.1289], ["N", 0.1667, 0.1667, 0.1289], ["N", 0.3333, 0.5, 0.1289], ["N", 0.5, 0.8333, 0.1289], ["N", 0.5, 0.3333, 0.1289], ["N", 0.6667, 0.6667, 0.1289], ["N", 0.8333, 1.0, 0.1289], ["N", 0.6667, 0.1667, 0.1289], ["N", 0.8333, 0.5, 0.1289], ["N", 0.0, 0.8333, 0.1289], ["N", 1.0, 0.3333, 0.1289], ["Ga", 0.1667, 0.6667, 0.1721], ["Ga", 0.3333, 1.0, 0.1721], ["Ga", 0.1667, 0.1667, 0.1721], ["Ga", 0.3333, 0.5, 0.1721], ["Ga", 0.5, 0.8333, 0.1721], ["Ga", 0.5, 0.3333, 0.1721], ["Ga", 0.6667, 0.6667, 0.1721], ["Ga", 0.8333, 1.0, 0.1721], ["Ga", 0.6667, 0.1667, 0.1721], ["Ga", 0.8333, 0.5, 0.1721], ["Ga", 0.0, 0.8333, 0.1721], ["Ga", 1.0, 0.3333, 0.1721], ["N", 0.0, 0.5, 0.1862], ["N", 0.1667, 0.8333, 0.1862], ["N", 0.0, 0.0, 0.1862], ["N", 0.1667, 0.3333, 0.1862], ["N", 0.3333, 0.6667, 0.1862], ["N", 0.3333, 0.1667, 0.1862], ["N", 0.5, 0.5, 0.1862], ["N", 0.6667, 0.8333, 0.1862], ["N", 0.5, 0.0, 0.1862], ["N", 0.6667, 0.3333, 0.1862], ["N", 0.8333, 0.6667, 0.1862], ["N", 0.8333, 0.1667, 0.1862], ["Ga", 0.0, 0.5, 0.2294], ["Ga", 0.1667, 0.8333, 0.2294], ["Ga", 0.0, 0.0, 0.2294], ["Ga", 0.1667, 0.3333, 0.2294], ["Ga", 0.3333, 0.6667, 0.2294], ["Ga", 0.3333, 0.1667, 0.2294], ["Ga", 0.5, 0.5, 0.2294], ["Ga", 0.6667, 0.8333, 0.2294], ["Ga", 0.5, 0.0, 0.2294], ["Ga", 0.6667, 0.3333, 0.2294], ["Ga", 0.8333, 0.6667, 0.2294], ["Ga", 0.8333, 0.1667, 0.2294], ["N", 0.1667, 0.6667, 0.2436], ["N", 0.3333, 1.0, 0.2436], ["N", 0.1667, 0.1667, 0.2436], ["N", 0.3333, 0.5, 0.2436], ["N", 0.5, 0.8333, 0.2436], ["N", 0.5, 0.3333, 0.2436], ["N", 0.6667, 0.6667, 0.2436], ["N", 0.8333, 1.0, 0.2436], ["N", 0.6667, 0.1667, 0.2436], ["N", 0.8333, 0.5, 0.2436], ["N", 0.0, 0.8333, 0.2436], ["N", 1.0, 0.3333, 0.2436], ["H", 0.3333, 1.0, 0.2661], ["H", 0.1667, 0.1667, 0.2661], ["H", 0.3333, 0.5, 0.2661], ["H", 0.5, 0.8333, 0.2661], ["H", 0.6667, 0.6667, 0.2661], ["H", 0.6667, 0.1667, 0.2661], ["H", 0.8333, 0.5, 0.2661], ["H", 0.0, 0.8333, 0.2661], ["H", 1.0, 0.3333, 0.2661], ["Ti", 0.8527, 0.4328, 0.8437], ["Ti", 0.561, 0.238, 0.8297], ["Ti", 0.841, 0.5152, 0.9449], ["O", 0.1543, 0.3615, 0.957], ["O", 0.6569, 0.7867, 0.9562], ["Ti", 0.9728, 0.6302, 0.6851], ["Ti", 0.0871, 0.6429, 0.7798], ["O", 0.1976, 0.6163, 0.9084], ["Ti", 0.1553, 0.8845, 0.7219], ["O", 0.0423, 0.8599, 0.8094], ["O", 0.4896, 0.8238, 0.7081], ["O", 0.2381, 0.3212, 0.7684], ["O", 0.6647, 0.3545, 0.7541], ["O", 0.3341, 0.1706, 0.6603], ["Ti", 0.3226, 0.3168, 0.8073], ["O", 0.7916, 0.4509, 0.907], ["O", 0.9722, 0.8059, 0.7052], ["O", 0.6681, 0.8263, 0.6608], ["O", 0.4303, 0.717, 0.7699], ["O", 0.6882, 0.9633, 0.758], ["O", 0.1719, 0.8474, 0.9646], ["Ti", 0.5987, 0.3452, 0.892], ["O", 0.8594, 0.2431, 0.7425], ["O", 0.4436, 0.9302, 0.8823], ["O", 0.1942, 0.0659, 0.7271], ["O", 0.9567, 0.3489, 0.8548], ["O", 0.8291, 0.6661, 0.6608], ["O", 0.8488, 0.1723, 0.9611], ["O", 0.7607, 0.607, 0.9613], ["O", 0.4883, 0.9851, 0.6593], ["O", 0.2362, 0.7797, 0.8092], ["Ti", 0.3434, 0.6524, 0.8131], ["Ti", 0.9893, 0.1445, 0.6806], ["O", 0.6344, 0.1618, 0.7059], ["Ti", 0.5046, 0.873, 0.7491], ["O", 0.46, 0.071, 0.814], ["Ti", 0.7571, 0.3171, 0.7267], ["Ti", 0.3034, 0.9644, 0.7911], ["O", 0.9564, 0.8046, 0.8651], ["Ti", 0.8616, 0.0797, 0.7423], ["O", 0.2576, 0.1141, 0.7869], ["Ti", 0.1885, 0.0154, 0.9401], ["O", 0.713, 0.3308, 0.9615], ["O", 0.8208, 0.481, 0.7023], ["O", 0.9336, 0.0587, 0.855], ["Mg", 0.6107, 0.5827, 0.8195], ["O", 0.9735, 0.9879, 0.661], ["Mg", 0.1256, 0.1763, 0.8766], ["O", 0.6221, 0.3144, 0.659], ["O", 0.9764, 0.6857, 0.9213], ["O", 0.9894, 0.1005, 0.9116], ["Mg", 0.3301, 0.3368, 0.6845], ["O", 0.0007, 0.5344, 0.6577], ["O", 0.5568, 0.0237, 0.96], ["Mg", 0.3075, 0.5149, 0.7546], ["Mg", 0.6491, 0.4857, 0.6841], ["Mg", 0.8665, 0.8411, 0.7948], ["O", 0.3381, 0.976, 0.703], ["Ti", 0.148, 0.1368, 0.7574], ["O", 0.2865, 0.6577, 0.9589], ["Ti", 0.9835, 0.2306, 0.9296], ["O", 0.9581, 0.0235, 0.7688], ["O", 0.9342, 0.542, 0.7556], ["O", 0.2321, 0.1019, 0.9013], ["O", 0.23, 0.5618, 0.8456], ["O", 0.047, 0.1846, 0.7198], ["Mg", 0.6559, 0.0043, 0.6831], ["Ti", 0.1108, 0.4943, 0.8747], ["Ti", 0.0819, 0.783, 0.8381], ["O", 0.1852, 0.8213, 0.656], ["O", 0.33, 0.1461, 0.9601], ["Ti", 0.5003, 0.8121, 0.8776], ["O", 0.1773, 0.5489, 0.78], ["Ti", 0.4831, 0.6538, 0.6876], ["O", 0.8245, 0.2167, 0.9099], ["O", 0.7489, 0.7227, 0.8986], ["O", 0.4609, 0.6615, 0.9077], ["Ti", 0.8145, 0.8147, 0.6866], ["O", 0.3647, 0.5199, 0.7116], ["O", 0.0043, 0.5399, 0.9611], ["O", 0.5537, 0.455, 0.9102], ["O", 0.0397, 0.9985, 0.9599], ["O", 0.6867, 0.9294, 0.8786], ["O", 0.5501, 0.1835, 0.9134], ["O", 0.8144, 0.9802, 0.7054], ["O", 0.1439, 0.3744, 0.9007], ["Ti", 0.857, 0.6442, 0.8873], ["O", 0.5102, 0.3648, 0.8136], ["Ti", 0.343, 0.0335, 0.8839], ["O", 0.6625, 0.6737, 0.7037], ["Ti", 0.319, 0.8284, 0.6795], ["O", 0.7421, 0.3543, 0.8091], ["O", 0.1476, 0.2893, 0.662], ["Ti", 0.6003, 0.6473, 0.9302], ["O", 0.7448, 0.6314, 0.7855], ["O", 0.7434, 0.7883, 0.8308], ["O", 0.147, 0.8257, 0.7597], ["O", 0.4044, 0.5243, 0.8073], ["O", 0.7305, 0.5083, 0.8578], ["Mg", 0.8096, 0.1475, 0.8693], ["Ti", 0.2845, 0.5247, 0.934], ["O", 0.3574, 0.6838, 0.661], ["Ti", 0.1554, 0.7257, 0.9345], ["O", 0.4429, 0.5217, 0.956], ["Ti", 0.7837, 0.4936, 0.7798], ["O", 0.4163, 0.9656, 0.7623], ["O", 0.4828, 0.3151, 0.7048], ["O", 0.234, 0.9401, 0.8533], ["O", 0.6979, 0.2538, 0.858], ["O", 0.2421, 0.8917, 0.9146], ["O", 0.4877, 0.5083, 0.6614], ["O", 0.1517, 0.7132, 0.7057], ["O", 0.9587, 0.5848, 0.8114], ["O", 0.0053, 0.5979, 0.8657], ["Ti", 0.678, 0.1713, 0.9389], ["O", 0.4538, 0.2188, 0.8641], ["Ti", 0.4791, 0.1774, 0.6846], ["Ti", 0.8231, 0.881, 0.8642], ["O", 0.4775, 0.7729, 0.8371], ["O", 0.8431, 0.1551, 0.6618], ["O", 0.2255, 0.2644, 0.8385]]}, "structure_after_r2scan": {"lattice_angstrom": [[9.567, 5.524, 0.0], [-9.567, 5.524, 0.0], [0.0, 0.0, 45.279]], "sites_fractional": [["Ga", 0.0014, 0.5012, 0.6187], ["Ga", 0.17, 0.8325, 0.6164], ["Ga", 0.9991, 0.996, 0.6194], ["Ga", 0.1655, 0.3278, 0.6205], ["Ga", 0.3354, 0.6658, 0.6199], ["Ga", 0.3334, 0.165, 0.6201], ["Ga", 0.5, 0.4993, 0.62], ["Ga", 0.668, 0.8318, 0.6201], ["Ga", 0.4998, 0.9972, 0.6189], ["Ga", 0.6626, 0.3294, 0.6198], ["Ga", 0.8336, 0.6637, 0.6196], ["Ga", 0.8348, 0.1655, 0.6205], ["N", 0.1702, 0.6644, 0.6043], ["N", 0.3363, 0.0017, 0.6045], ["N", 0.1655, 0.1625, 0.6056], ["N", 0.3309, 0.4965, 0.6066], ["N", 0.5018, 0.8312, 0.6052], ["N", 0.498, 0.3334, 0.6051], ["N", 0.6675, 0.6651, 0.6058], ["N", 0.8336, 0.9988, 0.6055], ["N", 0.6686, 0.165, 0.6061], ["N", 0.8311, 0.4965, 0.6056], ["N", 1.0, 0.8305, 0.6055], ["N", 0.0011, 0.3326, 0.6065], ["Ga", 0.1676, 0.666, 0.5618], ["Ga", 0.3344, 0.0013, 0.5619], ["Ga", 0.1668, 0.1661, 0.5626], ["Ga", 0.3329, 0.4995, 0.5629], ["Ga", 0.5004, 0.8331, 0.5624], ["Ga", 0.4996, 0.3335, 0.5625], ["Ga", 0.6666, 0.6665, 0.5626], ["Ga", 0.8331, 0.9998, 0.5625], ["Ga", 0.6672, 0.1666, 0.5627], ["Ga", 0.8326, 0.4995, 0.5625], ["Ga", 0.9995, 0.8331, 0.5622], ["Ga", 0.0002, 0.333, 0.5628], ["N", 0.0, 0.5, 0.5482], ["N", 0.1667, 0.8333, 0.5482], ["N", 0.0, 0.0, 0.5482], ["N", 0.1667, 0.3333, 0.5482], ["N", 0.3333, 0.6667, 0.5482], ["N", 0.3333, 0.1667, 0.5482], ["N", 0.5, 0.5, 0.5482], ["N", 0.6667, 0.8333, 0.5482], ["N", 0.5, 0.0, 0.5482], ["N", 0.6667, 0.3333, 0.5482], ["N", 0.8333, 0.6667, 0.5482], ["N", 0.8333, 0.1667, 0.5482], ["Ga", 0.0, 0.5, 0.5049], ["Ga", 0.1667, 0.8333, 0.5049], ["Ga", 0.0, 0.0, 0.5049], ["Ga", 0.1667, 0.3333, 0.5049], ["Ga", 0.3333, 0.6667, 0.5049], ["Ga", 0.3333, 0.1667, 0.5049], ["Ga", 0.5, 0.5, 0.5049], ["Ga", 0.6667, 0.8333, 0.5049], ["Ga", 0.5, 0.0, 0.5049], ["Ga", 0.6667, 0.3333, 0.5049], ["Ga", 0.8333, 0.6667, 0.5049], ["Ga", 0.8333, 0.1667, 0.5049], ["N", 0.1667, 0.6667, 0.4908], ["N", 0.3333, 1.0, 0.4908], ["N", 0.1667, 0.1667, 0.4908], ["N", 0.3333, 0.5, 0.4908], ["N", 0.5, 0.8333, 0.4908], ["N", 0.5, 0.3333, 0.4908], ["N", 0.6667, 0.6667, 0.4908], ["N", 0.8333, 1.0, 0.4908], ["N", 0.6667, 0.1667, 0.4908], ["N", 0.8333, 0.5, 0.4908], ["N", 0.0, 0.8333, 0.4908], ["N", 1.0, 0.3333, 0.4908], ["Ga", 0.1667, 0.6667, 0.4476], ["Ga", 0.3333, 1.0, 0.4476], ["Ga", 0.1667, 0.1667, 0.4476], ["Ga", 0.3333, 0.5, 0.4476], ["Ga", 0.5, 0.8333, 0.4476], ["Ga", 0.5, 0.3333, 0.4476], ["Ga", 0.6667, 0.6667, 0.4476], ["Ga", 0.8333, 1.0, 0.4476], ["Ga", 0.6667, 0.1667, 0.4476], ["Ga", 0.8333, 0.5, 0.4476], ["Ga", 0.0, 0.8333, 0.4476], ["Ga", 1.0, 0.3333, 0.4476], ["N", 0.0, 0.5, 0.4334], ["N", 0.1667, 0.8333, 0.4334], ["N", 0.0, 0.0, 0.4334], ["N", 0.1667, 0.3333, 0.4334], ["N", 0.3333, 0.6667, 0.4334], ["N", 0.3333, 0.1667, 0.4334], ["N", 0.5, 0.5, 0.4334], ["N", 0.6667, 0.8333, 0.4334], ["N", 0.5, 0.0, 0.4334], ["N", 0.6667, 0.3333, 0.4334], ["N", 0.8333, 0.6667, 0.4334], ["N", 0.8333, 0.1667, 0.4334], ["Ga", 0.0, 0.5, 0.3902], ["Ga", 0.1667, 0.8333, 0.3902], ["Ga", 0.0, 0.0, 0.3902], ["Ga", 0.1667, 0.3333, 0.3902], ["Ga", 0.3333, 0.6667, 0.3902], ["Ga", 0.3333, 0.1667, 0.3902], ["Ga", 0.5, 0.5, 0.3902], ["Ga", 0.6667, 0.8333, 0.3902], ["Ga", 0.5, 0.0, 0.3902], ["Ga", 0.6667, 0.3333, 0.3902], ["Ga", 0.8333, 0.6667, 0.3902], ["Ga", 0.8333, 0.1667, 0.3902], ["N", 0.1667, 0.6667, 0.3761], ["N", 0.3333, 1.0, 0.3761], ["N", 0.1667, 0.1667, 0.3761], ["N", 0.3333, 0.5, 0.3761], ["N", 0.5, 0.8333, 0.3761], ["N", 0.5, 0.3333, 0.3761], ["N", 0.6667, 0.6667, 0.3761], ["N", 0.8333, 1.0, 0.3761], ["N", 0.6667, 0.1667, 0.3761], ["N", 0.8333, 0.5, 0.3761], ["N", 0.0, 0.8333, 0.3761], ["N", 1.0, 0.3333, 0.3761], ["H", 0.3333, 1.0, 0.3536], ["H", 0.1667, 0.1667, 0.3536], ["H", 0.3333, 0.5, 0.3536], ["H", 0.5, 0.8333, 0.3536], ["H", 0.6667, 0.6667, 0.3536], ["H", 0.6667, 0.1667, 0.3536], ["H", 0.8333, 0.5, 0.3536], ["H", 0.0, 0.8333, 0.3536], ["H", 1.0, 0.3333, 0.3536], ["Ga", 0.0031, 0.5057, 0.0018], ["Ga", 0.167, 0.8367, 0.0044], ["Ga", 0.0034, 0.0006, 0.9987], ["Ga", 0.1655, 0.3381, 0.9986], ["Ga", 0.3306, 0.6701, 0.0], ["Ga", 0.3343, 0.1681, 0.0002], ["Ga", 0.4936, 0.5048, 0.997], ["Ga", 0.6664, 0.8325, 0.9966], ["Ga", 0.5048, 0.0037, 0.9993], ["Ga", 0.6701, 0.3342, 0.0015], ["Ga", 0.8246, 0.6654, 0.001], ["Ga", 0.8358, 0.168, 0.0013], ["N", 0.1681, 0.6698, 0.016], ["N", 0.3395, 0.0047, 0.0152], ["N", 0.1677, 0.1722, 0.0134], ["N", 0.3305, 0.5026, 0.0137], ["N", 0.5013, 0.8342, 0.0126], ["N", 0.5022, 0.3401, 0.0119], ["N", 0.6591, 0.6658, 0.0139], ["N", 0.8336, 0.9973, 0.0127], ["N", 0.6691, 0.1684, 0.0154], ["N", 0.8341, 0.5031, 0.015], ["N", 0.9942, 0.8311, 0.0147], ["N", 0.0016, 0.3377, 0.0145], ["Ga", 0.1673, 0.6666, 0.0583], ["Ga", 0.3356, 0.0015, 0.0577], ["Ga", 0.1665, 0.1677, 0.0567], ["Ga", 0.333, 0.5, 0.0568], ["Ga", 0.5007, 0.8335, 0.0564], ["Ga", 0.5003, 0.3352, 0.0564], ["Ga", 0.6648, 0.6665, 0.0568], ["Ga", 0.833, 0.9985, 0.0564], ["Ga", 0.6668, 0.1665, 0.0578], ["Ga", 0.8337, 0.5007, 0.0577], ["Ga", 0.9982, 0.833, 0.0576], ["Ga", 0.0007, 0.3339, 0.0574], ["N", 0.0, 0.5, 0.0715], ["N", 0.1667, 0.8333, 0.0715], ["N", 0.0, 0.0, 0.0715], ["N", 0.1667, 0.3333, 0.0715], ["N", 0.3333, 0.6667, 0.0715], ["N", 0.3333, 0.1667, 0.0715], ["N", 0.5, 0.5, 0.0715], ["N", 0.6667, 0.8333, 0.0715], ["N", 0.5, 0.0, 0.0715], ["N", 0.6667, 0.3333, 0.0715], ["N", 0.8333, 0.6667, 0.0715], ["N", 0.8333, 0.1667, 0.0715], ["Ga", 0.0, 0.5, 0.1147], ["Ga", 0.1667, 0.8333, 0.1147], ["Ga", 0.0, 0.0, 0.1147], ["Ga", 0.1667, 0.3333, 0.1147], ["Ga", 0.3333, 0.6667, 0.1147], ["Ga", 0.3333, 0.1667, 0.1147], ["Ga", 0.5, 0.5, 0.1147], ["Ga", 0.6667, 0.8333, 0.1147], ["Ga", 0.5, 0.0, 0.1147], ["Ga", 0.6667, 0.3333, 0.1147], ["Ga", 0.8333, 0.6667, 0.1147], ["Ga", 0.8333, 0.1667, 0.1147], ["N", 0.1667, 0.6667, 0.1289], ["N", 0.3333, 1.0, 0.1289], ["N", 0.1667, 0.1667, 0.1289], ["N", 0.3333, 0.5, 0.1289], ["N", 0.5, 0.8333, 0.1289], ["N", 0.5, 0.3333, 0.1289], ["N", 0.6667, 0.6667, 0.1289], ["N", 0.8333, 1.0, 0.1289], ["N", 0.6667, 0.1667, 0.1289], ["N", 0.8333, 0.5, 0.1289], ["N", 0.0, 0.8333, 0.1289], ["N", 1.0, 0.3333, 0.1289], ["Ga", 0.1667, 0.6667, 0.1721], ["Ga", 0.3333, 1.0, 0.1721], ["Ga", 0.1667, 0.1667, 0.1721], ["Ga", 0.3333, 0.5, 0.1721], ["Ga", 0.5, 0.8333, 0.1721], ["Ga", 0.5, 0.3333, 0.1721], ["Ga", 0.6667, 0.6667, 0.1721], ["Ga", 0.8333, 1.0, 0.1721], ["Ga", 0.6667, 0.1667, 0.1721], ["Ga", 0.8333, 0.5, 0.1721], ["Ga", 0.0, 0.8333, 0.1721], ["Ga", 1.0, 0.3333, 0.1721], ["N", 0.0, 0.5, 0.1862], ["N", 0.1667, 0.8333, 0.1862], ["N", 0.0, 0.0, 0.1862], ["N", 0.1667, 0.3333, 0.1862], ["N", 0.3333, 0.6667, 0.1862], ["N", 0.3333, 0.1667, 0.1862], ["N", 0.5, 0.5, 0.1862], ["N", 0.6667, 0.8333, 0.1862], ["N", 0.5, 0.0, 0.1862], ["N", 0.6667, 0.3333, 0.1862], ["N", 0.8333, 0.6667, 0.1862], ["N", 0.8333, 0.1667, 0.1862], ["Ga", 0.0, 0.5, 0.2294], ["Ga", 0.1667, 0.8333, 0.2294], ["Ga", 0.0, 0.0, 0.2294], ["Ga", 0.1667, 0.3333, 0.2294], ["Ga", 0.3333, 0.6667, 0.2294], ["Ga", 0.3333, 0.1667, 0.2294], ["Ga", 0.5, 0.5, 0.2294], ["Ga", 0.6667, 0.8333, 0.2294], ["Ga", 0.5, 0.0, 0.2294], ["Ga", 0.6667, 0.3333, 0.2294], ["Ga", 0.8333, 0.6667, 0.2294], ["Ga", 0.8333, 0.1667, 0.2294], ["N", 0.1667, 0.6667, 0.2436], ["N", 0.3333, 1.0, 0.2436], ["N", 0.1667, 0.1667, 0.2436], ["N", 0.3333, 0.5, 0.2436], ["N", 0.5, 0.8333, 0.2436], ["N", 0.5, 0.3333, 0.2436], ["N", 0.6667, 0.6667, 0.2436], ["N", 0.8333, 1.0, 0.2436], ["N", 0.6667, 0.1667, 0.2436], ["N", 0.8333, 0.5, 0.2436], ["N", 0.0, 0.8333, 0.2436], ["N", 1.0, 0.3333, 0.2436], ["H", 0.3333, 1.0, 0.2661], ["H", 0.1667, 0.1667, 0.2661], ["H", 0.3333, 0.5, 0.2661], ["H", 0.5, 0.8333, 0.2661], ["H", 0.6667, 0.6667, 0.2661], ["H", 0.6667, 0.1667, 0.2661], ["H", 0.8333, 0.5, 0.2661], ["H", 0.0, 0.8333, 0.2661], ["H", 1.0, 0.3333, 0.2661], ["Ti", 0.8669, 0.4417, 0.8443], ["Ti", 0.5771, 0.2409, 0.8301], ["Ti", 0.847, 0.5198, 0.9448], ["O", 0.1612, 0.3679, 0.9573], ["O", 0.6641, 0.7925, 0.9566], ["Ti", 0.9783, 0.6312, 0.6851], ["Ti", 0.1046, 0.6499, 0.7803], ["O", 0.2073, 0.6207, 0.9088], ["Ti", 0.1647, 0.8879, 0.7223], ["O", 0.0436, 0.8581, 0.8093], ["O", 0.503, 0.8241, 0.7087], ["O", 0.2593, 0.3275, 0.7704], ["O", 0.6783, 0.3573, 0.7546], ["O", 0.3406, 0.1723, 0.6605], ["Ti", 0.3436, 0.3306, 0.8094], ["O", 0.7998, 0.4581, 0.9065], ["O", 0.9785, 0.8088, 0.7059], ["O", 0.6719, 0.8273, 0.6611], ["O", 0.4497, 0.7102, 0.7705], ["O", 0.7091, 0.9583, 0.7584], ["O", 0.1806, 0.8518, 0.9647], ["Ti", 0.6057, 0.3483, 0.8927], ["O", 0.8662, 0.2439, 0.7431], ["O", 0.4573, 0.9392, 0.8834], ["O", 0.2014, 0.0691, 0.7287], ["O", 0.9696, 0.3566, 0.8554], ["O", 0.8364, 0.6669, 0.6612], ["O", 0.8559, 0.1774, 0.9613], ["O", 0.7661, 0.6105, 0.9613], ["O", 0.4928, 0.9867, 0.6598], ["O", 0.2519, 0.7885, 0.8095], ["Ti", 0.3643, 0.6576, 0.8136], ["Ti", 0.9953, 0.1465, 0.6798], ["O", 0.6397, 0.1616, 0.7059], ["Ti", 0.5262, 0.8676, 0.7496], ["O", 0.4832, 0.0713, 0.8149], ["Ti", 0.7634, 0.3155, 0.7264], ["Ti", 0.3308, 0.9675, 0.7911], ["O", 0.9692, 0.8127, 0.8657], ["Ti", 0.8816, 0.0872, 0.742], ["O", 0.2776, 0.1136, 0.7889], ["Ti", 0.1949, 0.0172, 0.9403], ["O", 0.7209, 0.3351, 0.9616], ["O", 0.8281, 0.4834, 0.703], ["O", 0.9467, 0.0672, 0.8555], ["Mg", 0.6369, 0.5831, 0.8234], ["O", 0.9784, 0.987, 0.6607], ["Mg", 0.1375, 0.183, 0.8775], ["O", 0.6296, 0.3179, 0.6594], ["O", 0.9838, 0.6905, 0.9218], ["O", 0.9985, 0.1067, 0.9122], ["Mg", 0.3369, 0.3394, 0.6843], ["O", 0.0063, 0.5336, 0.6583], ["O", 0.5632, 0.0276, 0.9603], ["Mg", 0.3147, 0.5145, 0.7533], ["Mg", 0.6565, 0.4885, 0.6844], ["Mg", 0.8709, 0.8452, 0.7946], ["O", 0.344, 0.9772, 0.7036], ["Ti", 0.1704, 0.1386, 0.7613], ["O", 0.2938, 0.6631, 0.9592], ["Ti", 0.9913, 0.2372, 0.9296], ["O", 0.9776, 0.0344, 0.7699], ["O", 0.9521, 0.5525, 0.756], ["O", 0.2404, 0.105, 0.9014], ["O", 0.2454, 0.5708, 0.8459], ["O", 0.0538, 0.1913, 0.7184], ["Mg", 0.6614, 0.0024, 0.6831], ["Ti", 0.1248, 0.5018, 0.8748], ["Ti", 0.0904, 0.7882, 0.8377], ["O", 0.1891, 0.824, 0.6562], ["O", 0.3351, 0.1491, 0.9602], ["Ti", 0.5135, 0.821, 0.8777], ["O", 0.1955, 0.5557, 0.7807], ["Ti", 0.493, 0.6566, 0.6874], ["O", 0.8336, 0.2227, 0.91], ["O", 0.7604, 0.7299, 0.8992], ["O", 0.4733, 0.6698, 0.9077], ["Ti", 0.825, 0.8191, 0.687], ["O", 0.3722, 0.5207, 0.7111], ["O", 0.0096, 0.5433, 0.9613], ["O", 0.5635, 0.4617, 0.9108], ["O", 0.0451, 0.9988, 0.9598], ["O", 0.6993, 0.9377, 0.8791], ["O", 0.5595, 0.1915, 0.9147], ["O", 0.8251, 0.9804, 0.7056], ["O", 0.1553, 0.3803, 0.9009], ["Ti", 0.8677, 0.6515, 0.8876], ["O", 0.5265, 0.3658, 0.8141], ["Ti", 0.3497, 0.0363, 0.8836], ["O", 0.6698, 0.6752, 0.7036], ["Ti", 0.3222, 0.8286, 0.6793], ["O", 0.7594, 0.3596, 0.8096], ["O", 0.154, 0.2906, 0.6615], ["Ti", 0.6097, 0.6544, 0.9303], ["O", 0.7586, 0.6326, 0.787], ["O", 0.755, 0.7949, 0.8317], ["O", 0.1683, 0.8335, 0.76], ["O", 0.4288, 0.5321, 0.8126], ["O", 0.7428, 0.5198, 0.8569], ["Mg", 0.8219, 0.155, 0.8694], ["Ti", 0.2922, 0.5286, 0.9345], ["O", 0.3627, 0.6872, 0.6612], ["Ti", 0.1636, 0.7296, 0.9347], ["O", 0.45, 0.5268, 0.9561], ["Ti", 0.8002, 0.4978, 0.78], ["O", 0.4426, 0.9644, 0.7625], ["O", 0.4901, 0.3172, 0.7053], ["O", 0.2446, 0.9457, 0.8526], ["O", 0.712, 0.264, 0.8592], ["O", 0.249, 0.8941, 0.9144], ["O", 0.4942, 0.5095, 0.6613], ["O", 0.158, 0.7155, 0.7057], ["O", 0.9772, 0.5903, 0.812], ["O", 0.0167, 0.6044, 0.8662], ["Ti", 0.6864, 0.1739, 0.9394], ["O", 0.4659, 0.2207, 0.8643], ["Ti", 0.4863, 0.1802, 0.6847], ["Ti", 0.8368, 0.8895, 0.8647], ["O", 0.4919, 0.7869, 0.8371], ["O", 0.8461, 0.1539, 0.6618], ["O", 0.2416, 0.2701, 0.8399]]}, "definitions": "The barrier for holes is the channel's valence edge less the insulator's, and that for electrons is the insulator's conduction edge less the channel's. By our own rule, the glass's valence edge passes over one filled level for every 20 anions, which in oxides usually puts it 0.2 to 0.7 eV under the highest, and with nitrogen can put it further. Its conduction edge passes over up to as many empty levels that are spread over fewer than ten atoms.", "run_times": ["r²SCAN and HSE06 on the channel's crystal (4 atoms): 11 s on 16 vCPUs (Intel Xeon).", "melt, quench and vibrations of the glass with PET-MAD, 6 runs (112 atoms): 972 to 2,424 s each on 4 vCPUs (AMD EPYC, Intel Xeon).", "r²SCAN relaxation of the glass in the DFT code, 6 runs (112 atoms): 148 to 806 s each on 16 vCPUs (AMD EPYC).", "levels of the glass in the DFT code, once with HSE06 and twice with dielectric-dependent PBE0, 6 runs (112 atoms): 353 to 775 s each on 16 vCPUs (AMD EPYC, Intel Xeon).", "melt and quench of the insulator on the channel with PET-MAD, 10 runs (289 atoms): 907 to 1,509 s each on 16 vCPUs (AMD EPYC, Intel Xeon).", "r²SCAN relaxation of the stack in the DFT code, 10 runs (379 atoms): 307 to 1,224 s each on 16 vCPUs (AMD EPYC, Intel Xeon)."]}